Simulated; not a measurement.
{"material": "amorphous Ta₅₂Ti₄₈ oxide", "nominal_atomic_percent": {"O": 69.33, "Ta": 15.95, "Ti": 14.72}, "how_its_cells_were_made": "The learned potential PET-MAD-S 1.6 cooled 6 melts of about 100 atoms (starting temperature 3700 to 4300 K) at 81 to 94 K/ps, with its pressure corrected to DFT's, to 45% of their starting temperature, and then to 300 K in a few ps. VASP, in r²SCAN+rVV10 without spin, then relaxed each glass's atoms and volume at 0 K. Springs kept the hot anions from pairing. So fast a quench leaves more disorder than a real glass has, and the composition may really crystallise or unmix.", "cell": "Number 4 of 6. One cell's values scatter about the glass's.", "atoms_in_the_cell": {"O": 68, "Ta": 16, "Ti": 14}, "structure": {"method": "A learned potential's quench, last relaxed in r²SCAN+rVV10 by our DFT code.", "cubic_cell_side_angstrom": 10.775, "positions_angstrom": {"O": [[2.26, 7.46, 4.07], [5.38, 0.27, 5.41], [1.93, 8.69, 0.98], [0.71, 8.19, 9.57], [1.59, 6.49, 1.97], [3.5, 2.72, 9.58], [9.27, 8.24, 0.58], [8.2, 1.07, 10.13], [5.47, 0.42, 2.43], [4.19, 6.48, 2.17], [10.76, 10.4, 3.57], [2.06, 6.63, 7.42], [8.16, 5.77, 1.59], [0.38, 8.8, 6.59], [6.8, 6.59, 10.62], [8.35, 3.57, 3.96], [2.91, 1.64, 4.99], [2.44, 4.0, 6.41], [7.71, 9.8, 1.95], [3.25, 9.2, 9.42], [10.57, 10.36, 0.0], [6.5, 0.83, 7.74], [1.68, 1.62, 2.5], [10.26, 5.51, 3.36], [9.03, 9.95, 5.63], [4.12, 2.61, 1.39], [4.83, 5.2, 0.0], [6.75, 5.67, 8.04], [9.25, 8.21, 3.5], [0.92, 10.75, 8.29], [5.28, 2.78, 4.15], [6.56, 7.48, 2.57], [0.08, 1.2, 5.87], [5.11, 0.42, 9.96], [8.72, 1.4, 7.0], [10.31, 3.95, 6.35], [2.57, 0.38, 0.17], [0.73, 2.1, 10.38], [8.63, 7.23, 8.87], [1.98, 10.17, 4.92], [7.5, 5.93, 4.6], [1.97, 4.06, 0.48], [6.97, 9.54, 4.31], [3.55, 0.48, 7.58], [3.52, 8.76, 6.35], [1.2, 4.44, 8.8], [10.44, 5.77, 10.62], [6.92, 9.1, 6.86], [7.18, 9.45, 10.14], [9.3, 0.71, 1.93], [6.08, 4.51, 2.62], [8.11, 1.06, 4.42], [5.12, 4.87, 5.53], [2.55, 4.34, 3.86], [7.32, 3.51, 6.19], [9.85, 3.53, 1.12], [4.15, 9.07, 3.54], [5.54, 8.06, 8.85], [9.21, 3.35, 9.06], [6.27, 3.01, 8.85], [7.25, 2.45, 1.71], [4.72, 8.78, 1.07], [9.07, 9.9, 8.32], [4.6, 2.73, 6.89], [10.42, 2.38, 3.84], [0.82, 6.15, 5.43], [4.32, 5.06, 8.34], [2.64, 6.41, 10.14]], "Ta": [[5.94, 5.99, 1.51], [5.78, 4.23, 7.21], [8.67, 6.48, 3.26], [10.72, 3.74, 10.11], [9.01, 2.53, 2.38], [3.07, 7.95, 2.32], [8.74, 10.24, 0.32], [3.62, 10.59, 5.83], [2.34, 2.09, 0.85], [7.19, 10.76, 6.08], [8.93, 10.14, 3.62], [1.47, 9.92, 9.88], [5.89, 9.38, 2.79], [1.84, 7.84, 6.03], [9.38, 2.62, 5.53], [4.7, 1.64, 8.6]], "Ti": [[1.1, 0.94, 4.21], [1.16, 7.03, 0.1], [1.16, 4.99, 6.98], [3.57, 3.35, 5.07], [7.89, 2.0, 8.67], [8.79, 6.74, 10.62], [7.67, 8.71, 8.5], [1.33, 5.72, 3.64], [5.54, 2.23, 2.39], [5.55, 6.29, 9.2], [10.34, 10.41, 7.04], [3.16, 4.65, 9.96], [6.62, 4.28, 4.45], [4.88, 9.37, 10.09]]}}, "density": {"method": "The volume that VASP's r²SCAN+rVV10 gave after the learned potential's quench.", "known_error": "It was 4% from the measured density (root mean square) in 45 oxide glasses and dense films.", "g_per_cm3": 6.18}, "thermal_conductivity": {"method": "Calculated by the harmonic theory of Allen and Feldman, in r²SCAN+rVV10 without spin, by our plane-wave PAW DFT code. That relaxed the cell's atoms again at its volume, to 0.003 eV/Å, and found its force constants by perturbation theory, at 500 eV and Γ. They were interpolated to 4×4×4 wavevectors, with the long-ranged forces of the Born charges. A mode's diffusivity sums its couplings to the others by the heat flux, and we gave that sum's delta function a Gaussian's standard deviation of 1.2 meV, which is four spacings of the lower half of the modes. The modes have Bose–Einstein statistics, and the structure is frozen at every temperature. Anharmonicity, the long free paths of sound waves, any electrons' heat and a film's interfaces are left out.", "known_error": "It usually reads low, and it failed its check on films. For about 55 bulk oxide glasses at room temperature, it gave a median 0.8 of the measured value, and 0.65 to 1.1 for eight in ten. About a quarter of those were measured as diffusivities, which we multiplied by our own heat capacities. For 19 oxide and nitride films the median was 0.8 too, but that range was 0.5 to 1.6, and it predicted the changes between one laboratory's films no better than assuming none. In–Zn and In–Ga–Zn oxides read 0.45 to 0.75, and no oxide of Hf or Zr could be checked. Other temperatures are nearly unchecked, and the cold values can be much lower still, as Si₃N₄'s was at 100 K.", "cautions": ["Some of these results are doubtful; see the notes after them."], "at_300_k_w_per_m_k": 0.757, "along_x_y_and_z_at_300_k_w_per_m_k": [0.805, 0.744, 0.721], "by_temperature_w_per_m_k": {"100 K": 0.349, "150 K": 0.499, "200 K": 0.612, "250 K": 0.696, "300 K": 0.757, "400 K": 0.836, "500 K": 0.882, "600 K": 0.911}, "notes_on_the_results": {"cautions": ["In this cell, some interpolated modes away from Γ are imaginary, and are left out."]}}, "dielectric_response": {"method": "Perturbation theory in r²SCAN+rVV10 by our DFT code, on a shifted 2×2×2 mesh, with the ions' part from the harmonic modes at Γ. One soft mode can dominate that part in a cell.", "known_error": "These weren't themselves checked against measurements. In 356 oxide cells both constants were a median 2% above those of a method in VASP, whose static constant erred by about 25% against measured oxides. That one was 1.6 to 1.8 times too high for five of nine films with much La or Zr, and only 0.4 to 0.6 of the four highest measured constants, those of Nb₂O₅, SrTa₂O₆, LaLuO₃ and a bismuth borate.", "electronic_dielectric_constant": 4.79, "static_dielectric_constant": 23.1, "mean_born_charges_e": {"O": -2.56, "Ta": 6.32, "Ti": 5.21}}, "run_times": ["r²SCAN+rVV10 relaxation, perturbation theory with a field and Allen–Feldman sums in our DFT code (98 atoms): 531 s on 16 vCPUs (AMD EPYC)."]}